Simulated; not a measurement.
{"formula": "Sr4YZn5", "space_group": "P4/mmm", "property": "orbital make-up of the electronic states", "method": {"name": "r²SCAN, with Löwdin's projections of the states", "program": "our DFT code", "known_error": "In our tests on 61 crystals, our DFT code and VASP agreed within 0.05 eV on a centre and 1 point on a share nine times in ten, but another choice of orbitals often changes a share by 10 to 60% of itself, and typically moves a centre by 0.1 eV, or by 0.3 for an early metal's d and 0.7 for a metal's p."}, "notes": ["Our DFT code projects the states on free atoms' orbitals, made orthogonal by Löwdin's method, and our own script averages over energy, so counts and shares are approximate.", "A shell's centre is the mean energy of the middle 80% of its filled states, over all its element's atoms, and its marks are the means around their 10% and 90% points. Its count includes its share of the bonds, so a formally empty shell has one too.", "In our tests against measurement (in arXiv:1505.05245 and arXiv:2007.11150), r²SCAN put the d states of Zn and Cd 1.6 to 3.2 eV too high.", "Energies are from the Fermi level, and states are counted down to −17 eV. A shell may have gaps between its marks, so its centre is a mean and needn't be a level. Weight in a distant band can pull a mark far out, and the centre too.", "Densities of states are of both spins, and are converged to about 5%, except beside narrow peaks and in dips. Those at the Fermi level are averaged over about 0.1 eV, so beside a steep edge they take in its tail.", "The rest of the states lies in shells that aren't named, such as most elements' outer s, or in no orbital, as between the atoms. Most metals' empty p shells aren't projected on, so their neighbours' counts and shares take in part of that weight.", "The empty d shell of Sr is projected on for the shares, and not for the counts.", "The d shells of Sr and Y are wide enough to take in part of the neighbours' states, so their weight in the filled states and at the Fermi level can be too high."], "structure": {"cell": {"a": 3.801, "c": 19.165}, "sites": [["Sr", "2g", 0, 0, 0.19], ["Sr", "2g", 0, 0, 0.3967], ["Y", "1a", 0, 0, 0], ["Zn", "1d", 0.5, 0.5, 0.5], ["Zn", "2h", 0.5, 0.5, 0.0787], ["Zn", "2h", 0.5, 0.5, 0.2946]], "relaxed_in": "r²SCAN", "starting_structure": "a calculated one from the Alexandria database"}, "values": {"filled_shells": {"Y 4d": {"electrons_per_atom": 2.7, "centre_eV": -1.58, "lower_mark_eV": -4.5, "upper_mark_eV": -0.2}, "Zn 3d": {"electrons_per_atom": 10.0, "centre_eV": -7.2, "lower_mark_eV": -7.3, "upper_mark_eV": -7.1}}, "states_at_the_fermi_level_per_eV_per_atom": 0.7, "mean_states_per_eV_per_atom_in_ranges_from_the_fermi_level": {"−1.5 to 0 eV": 0.63, "−0.3 to 0 eV": 0.67, "0 to 0.3 eV": 0.7, "0 to 1.5 eV": 0.61}, "shares_at_the_fermi_level_percent": {"Sr 4d": 44, "Y 4d": 17, "Zn 3d": 1, "the rest": 39}, "states_at_the_fermi_level_per_eV_per_atom_of_its_element": {"Sr 4d": 0.76, "Y 4d": 1.2, "Zn 3d": 0.007}}, "ground_state": {"method": "r²SCAN", "program": "our DFT code", "energy_above_hull_meV_per_atom": 66, "magnetic_order": "none"}, "notes_on_the_results": {"notes": ["Within 1.5 eV of the Fermi level the density of states, per eV and atom and averaged over about 0.1 eV, is highest (0.93) at −0.65 eV. It stays above half of that from −1.18 to +0.93 eV. Within 1.5 eV of the Fermi level it is lowest (0.26) at the lower end of that range."]}, "run_times": {"this_property": ["Our DFT code, r²SCAN single point with density of states, 2 runs (10 atoms, 243 k-points, 1,156-point k-mesh for the density of states): 18 to 20 s each on 16 vCPUs (AMD EPYC).", "Of these, the runs added for the analysis of the shells (methods run: r²SCAN) used 4.8 vCPU-minutes.", "Of these, the runs added for the analysis of the Fermi level (methods run: r²SCAN) used 5.3 vCPU-minutes.", "A calculation may also rest on runs that weren't added for it."]}}